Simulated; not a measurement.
{"formula": "IrV3O9", "space_group": "C2/c", "property": "point defect", "of": {"defect": "interstitial O"}, "method": {"name": "DD-RSH-CAM supercell at one k-point, with the atoms held where r²SCAN left them after a search in PBEsol, and corrected for its size", "program": "VASP 6.6.1, with our DFT code for the band gap and the permittivities, and pydefect 0.10.1 for the correction"}, "notes": ["Charges from 0 to −2 were calculated, in a supercell of 78 atoms whose images lie 10.1 Å apart. There, at one mean-value k-point, away from Γ, VASP relaxed nine defect structures with PBEsol, and then, with r²SCAN, the best at each charge that the defect held. A relaxation stops, often at its first step in the second functional, once it is predicted to gain under 4 meV more in the first or 8 meV in the second, and that gain is counted. One that runs out of steps may have up to 50 meV left. The size correction (after Kumagai and Oba) uses a static permittivity of 10.7 to 13.1 by axis.", "Each charge's spin was chosen at a k-point that splits degenerate levels, and in PBEsol unless another came close there, so a higher one may be the true one. Only its likeliest places were calculated, so a lower one may have been missed. Only the nearest neighbours are listed, so longer bonds may be left out."], "caution": "Some of these results are doubtful; see the notes after them.", "values": {"host_band_gap_eV": 2.48, "stable_charges": [0, -1, -2], "further_charges_may_be_stable": true, "transition_levels": [{"charges": "0/-1", "above_valence_band_eV": 0.91, "below_conduction_band_eV": 1.57}, {"charges": "-1/-2", "above_valence_band_eV": 0.95, "below_conduction_band_eV": 1.52}]}, "structure": {"cell": {"a": 14.072, "b": 6.981, "c": 10.053, "beta": 126}, "sites": [["Ir", "4c", 0.25, 0.25, 0], ["V", "4e", 0, 0.4746, 0.25], ["V", "8f", 0.1221, 0.1002, 0.1814], ["O", "4a", 0, 0, 0], ["O", "8f", 0.0732, 0.327, 0.1953], ["O", "8f", 0.1026, 0.3922, 0.9095], ["O", "8f", 0.1619, 0.0392, 0.8418], ["O", "8f", 0.2314, 0.1254, 0.1613]], "relaxed_in": "r²SCAN", "starting_structure": "a calculated one from the Alexandria database"}, "ground_state": {"method": "r²SCAN", "program": "our DFT code", "energy_above_hull_meV_per_atom": 4, "magnetic_order": "none"}, "notes_on_the_results": {"notes": ["VASP then ran DD-RSH-CAM on three of the defect's structures and on the perfect cell, with the atoms held. Those are the states that were stable in r²SCAN or might become so, and the hybrid hasn't tested any other charge. The valence-band top is the perfect cell's highest level, moved by r²SCAN's step from its k-point to the true top, and the gap of 2.5 eV is DD-RSH-CAM's by our DFT code. These values leave out spin–orbit coupling, which narrows the ground state's gap by 0.07 eV. DD-RSH-CAM's share of exact exchange falls from 100% at short range to 13% at long range, which is the inverse of the crystal's electronic permittivity, and is half way between at 0.4 Å. Where a band edge is made of d levels whose shell isn't full, DD-RSH-CAM's gap can be far too wide: by 1 to 3 eV in the monoxides from MnO to NiO (Liu et al., 2020, J. Phys.: Condens. Matter 32, 015502). In our tests it is 0.7 eV too wide in TiO₂, whose shell is empty, and in LiCoO₂, whose cobalt has no moment, it is 6.5 eV where HSE06 gives 4.2.", "As the Fermi level rises through the gap, the defect's charge goes from 0 to −1, then −2. (0/−1) lies 0.91 eV above the valence-band top and 1.57 eV below the conduction-band bottom. (−1/−2) lies 0.95 eV above the valence-band top and 1.52 eV below the conduction-band bottom. No positive state was found to be stable in the gap.", "Counting from the valence-band top, the study from r²SCAN's energies, in HSE06's gap of 1.7 eV, has (0/−1) not settled; (−1/−2) at 0.47 eV. That puts (−1/−2) 1.20 eV below HSE06's conduction-band bottom. That study's energy at a charge of −1 isn't plain r²SCAN's, whose self-interaction tends to spread a carrier. The trapped hole's energy is taken from its orbital, as calculated in the same structure without that carrier.", "At a charge of −2, it has 2 V at 1.70 to 1.98 Å, and one V atom has moved 1.0 Å towards it. At a charge of −1, with one unpaired electron and 39% of the atoms' spin on one Ir, it has 2 V at 1.70 to 1.98 Å, and one V atom has moved 1.0 Å towards it. At a charge of 0, it has 1 O at 1.51 Å.", "At a charge of −1, DD-RSH-CAM leaves a force of 2.3 eV/Å, net of any in the perfect cell, on an atom, so that state might gain up to some tenths of an eV by relaxing. With self-interaction taken out, the study in r²SCAN traps a hole 0.47 eV from the valence-band top, at a charge of −1. Methods can differ by half an eV or more on such a carrier, even on one structure.", "At a charge of 0 at least one starting structure didn't settle, or rearranged the whole cell, and is left out. No run was made at a positive charge, since the search stops where PBEsol shows no level of the defect's own for more holes, so such a state isn't ruled out.", "The charge −1 is stable by only 0.02 eV, which is within this method's error, so it may not be stable at all.", "The remaining notes are on the crystal's structure and ground state.", "In our tests on compounds of Rh, Ir, Pd, Pt or Au with oxygen or a halogen, so narrow a gap in r²SCAN was typically 45 to 65% narrower than HSE06's, which may itself be too wide."], "on_the_method": {"known_error": "This sort of defect wasn't checked systematically, but donors' levels deeper than 0.1 eV were 0.4 eV from measured ones on average, and anion vacancies' 0.2 eV."}}, "run_times": {"this_property": ["Our DFT code, r²SCAN DFPT permittivity and Born charges with their ground state (26 atoms, 60 k-points, further k-points of its own for the field's response): 6 s on one H100 GPU.", "Our DFT code, RPA@r²SCAN dielectric matrix at one q-point with its ground state (26 atoms, 3 k-points, 1,667 empty bands, 150 eV screening cutoff): 1.7 min on 16 vCPUs (Intel Xeon).", "Our DFT code, DD-RSH-CAM single point (26 atoms, 45 k-points): 5.9 min on 16 vCPUs (Intel Xeon).", "Our DFT code, DD-RSH-CAM's screened stand-in single point with band energies (26 atoms, 45 k-points, bands at 3 k-points): 8.1 min on 16 vCPUs (Intel Xeon).", "Our DFT code, r²SCAN single point (26 atoms, 30 k-points): 15 s on 4 vCPUs (Intel Xeon).", "Our DFT code, HSE06 single point with band energies (26 atoms, 45 k-points, bands at 3 k-points): 7.9 min on 16 vCPUs (Intel Xeon).", "Our DFT code, r²SCAN single point with band energies (26 atoms, 60 k-points, bands at 4 k-points): 13 s on 16 vCPUs (Intel Xeon).", "Our DFT code, r²SCAN DFPT Γ-point phonons, permittivity and Born charges with their ground state (26 atoms, 60 k-points, further k-points of its own for the field's response): 5.2 min on 16 vCPUs (Intel Xeon).", "pydefect, finite-size charge corrections, 14 runs: 2 to 3 s each on 4 vCPUs (AMD EPYC), summing to 37 s.", "Its runs, timed or not, include those on the perfect crystal, and the semilocal search for the defect's structures."]}}